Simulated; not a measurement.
{"formula": "BaSi7N10", "space_group": "Pc", "property": "lattice thermal conductivity", "of": {"temperature_K": 600}, "method": {"name": "the phonons' Boltzmann equation with three-phonon, four-phonon and isotope scattering, and wave-like tunnelling between branches, on forces from r²SCAN", "program": "The DFT code, phono3py 4.13 and FourPhonon 1.3, with our own scripts for the force constants", "known_error": "In our test of r²SCAN near 300 K on 44 crystals that are bonded in three dimensions, it lay typically 13% above single crystals' measured values and 50% above polycrystals', and one in ten was off by a factor of 2."}, "notes": ["The crystal is taken as perfectly ordered, and any mixing of its elements on one kind of site, as in a solid solution, would usually lower the conductivity, and greatly if their masses differ widely.", "The conductivity is a mean over directions, for the perfect lattice as it is at 0 K, whether or not that survives to this temperature.", "The force constants were fitted to the forces in 142 randomly displaced supercells, with Born charges found by perturbation theory with r²SCAN.", "The strongest bonds set the cubic forces' share, which says little of a loosely held atom.", "The carriers' medians are weighted by the heat that each mode carries, and that of the free path needn't be the product of the other two. These medians follow whichever modes still carry the heat, so more scattering can raise them.", "Branches are counted from the lowest at each wavevector.", "The phonons' mesh has 125 wavevectors, and a listed mode's share of the heat is that of all its equivalent wavevectors together. The modes nearest Γ also stand for the longer waves that the mesh misses, so their shares, and those of the lowest frequencies, depend on the mesh.", "Tunnelling between branches is in the conductivity, and is left out of the shares of the heat and of the medians.", "The grains' walls are taken to scatter every phonon. The values by axis within one grain have the bulk crystal's tunnelling.", "Wavevectors q are in the reciprocal axes of the conventional cell.", "The remaining notes are on the crystal's structure and ground state.", "The gap in r²SCAN is typically 20 to 30% too narrow, by our tests."], "structure": {"cell": {"a": 6.873, "b": 6.718, "c": 9.626, "beta": 106.22}, "sites": [["Ba", "2a", 0.0003, 0.0947, 0.0009], ["Si", "2a", 0.1103, 0.3759, 0.3648], ["Si", "2a", 0.2932, 0.3655, 0.6798], ["Si", "2a", 0.4202, 0.0269, 0.3442], ["Si", "2a", 0.476, 0.3713, 0.9851], ["Si", "2a", 0.603, 0.0276, 0.6563], ["Si", "2a", 0.6635, 0.3814, 0.2888], ["Si", "2a", 0.8508, 0.3939, 0.5996], ["N", "2a", 0.0718, 0.3885, 0.5407], ["N", "2a", 0.2154, 0.159, 0.3417], ["N", "2a", 0.2559, 0.4156, 0.8487], ["N", "2a", 0.3913, 0.1324, 0.6963], ["N", "2a", 0.4616, 0.4629, 0.1487], ["N", "2a", 0.5137, 0.1171, 0.0003], ["N", "2a", 0.6379, 0.1307, 0.307], ["N", "2a", 0.6744, 0.4996, 0.9486], ["N", "2a", 0.8009, 0.1678, 0.6546], ["N", "2a", 0.881, 0.4223, 0.2352]], "relaxed_in": "r²SCAN", "starting_structure": "a calculated one from the Materials Project"}, "values": {"conductivity_W_per_m_K": 4.1, "conductivity_by_axis_W_per_m_K": {"a": 3.3, "b": 3.4, "c": 5.5}, "principal_conductivities_W_per_m_K": [3.3, 3.4, 5.5], "isotopically_pure_conductivity_W_per_m_K": 4.1, "conductivity_in_100_nm_grains_W_per_m_K": 3.6, "conductivity_by_axis_within_one_100_nm_grain_W_per_m_K": {"a": 3.1, "b": 3.2, "c": 4.5}, "frequency_below_which_heat_is_carried_in_100_nm_grains_cm-1": {"50%": 237, "90%": 566}, "percent_of_heat_by_the_lowest_three_branches_in_100_nm_grains": 11, "lattice_thermal_diffusivity_mm2_per_s": 1.4, "isochoric_heat_capacity_MJ_per_m3_K": 2.9, "heat_carriers": {"median_free_path_nm": 4.3, "median_speed_km_per_s": 2.5, "median_lifetime_ps": 1.8, "percent_of_heat_capacity_that_carries_half_the_heat": 3.7}, "frequency_below_which_heat_is_carried_cm-1": {"50%": 181, "90%": 548}, "percent_of_heat_by_frequency_cm-1": {"0 to 100": 25, "100 to 200": 27, "200 to 300": 13, "300 to 400": 14, "400 to 500": 9, "500 to 600": 5, "600 to 700": 3, "over 700": 3}, "percent_of_heat_by_branch": {"1": 10, "2": 8, "3": 2, "4": 1, "5": 1, "6": 0, "7 to 108": 78}, "modes_that_carry_the_most_heat": [{"branch": 1, "at": "q = (0, 0, 1/5)", "equivalent_wavevectors": 2, "frequency_cm-1": 36, "speed_km_per_s": 4.4, "lifetime_ps": 60, "percent_of_heat": 7.5}, {"branch": 2, "at": "q = (0, 0, 1/5)", "equivalent_wavevectors": 2, "frequency_cm-1": 38, "speed_km_per_s": 4.5, "lifetime_ps": 38, "percent_of_heat": 5.1}, {"branch": 11, "at": "q = (1/5, 0, −2/5)", "equivalent_wavevectors": 2, "frequency_cm-1": 171, "speed_km_per_s": 8.7, "lifetime_ps": 3.1, "percent_of_heat": 1.6}, {"branch": 9, "at": "q = (0, 1/5, 1/5)", "equivalent_wavevectors": 4, "frequency_cm-1": 136, "speed_km_per_s": 7.2, "lifetime_ps": 1.8, "percent_of_heat": 1.5}, {"branch": 8, "at": "q = (1/5, 1/5, −1/5)", "equivalent_wavevectors": 4, "frequency_cm-1": 100, "speed_km_per_s": 5.0, "lifetime_ps": 3.6, "percent_of_heat": 1.4}, {"branch": 1, "at": "q = (0, 1/5, 0)", "equivalent_wavevectors": 2, "frequency_cm-1": 41, "speed_km_per_s": 2.4, "lifetime_ps": 22, "percent_of_heat": 1.3}, {"branch": 2, "at": "q = (0, 1/5, 0)", "equivalent_wavevectors": 2, "frequency_cm-1": 51, "speed_km_per_s": 3.0, "lifetime_ps": 13, "percent_of_heat": 1.3}, {"branch": 2, "at": "q = (1/5, 0, 0)", "equivalent_wavevectors": 2, "frequency_cm-1": 48, "speed_km_per_s": 2.7, "lifetime_ps": 15, "percent_of_heat": 1.1}], "heat_capacity_weighted_anharmonic_linewidth_percent_of_frequency": 1.3, "cubic_forces_at_classical_thermal_displacements_percent_of_harmonic": 16, "four_phonon_percent_of_heat_carrying_phonons_scattering": 10, "tunnelling_percent_of_conductivity": 23}, "ground_state": {"method": "r²SCAN", "program": "dft", "energy_above_hull_meV_per_atom": 0, "magnetic_order": "none"}, "notes_on_the_results": {"notes": ["The direction of the lowest principal value lies 5° from the normal to b and c.", "The conductivity would be 9% higher without four-phonon scattering, and unchanged in the relaxation-time approximation.", "Our own correction for the longest sound waves, which phono3py's mesh samples poorly, gives 6% of the conductivity.", "Tunnelling isn't calculated again for the mean values without four-phonon scattering, with one isotope of each element and in grains, but is held at 0.93 W/(m K).", "By the fitted force constants, the lowest optical mode at Γ is 55 cm⁻¹, with 97% of its kinetic energy on Ba; and the lowest mode of the waves that double the cell, at q = (0, 1/2, 0), is 50 cm⁻¹, with 99% of its kinetic energy on Ba.", "A separate calculation of its harmonic spectrum, by frozen waves, found no imaginary mode at its own wavevectors."]}, "run_times": {"this_property": ["Drawing of randomly displaced supercells: 9 s on 4 vCPUs (AMD EPYC).", "r²SCAN single point, 146 runs: from 7 s (108 atoms, 2 k-points) to 37 s (180 atoms, 4 k-points) on 16 vCPUs, summing to 43 min.", "r²SCAN DFPT permittivity and Born charges with their ground state (36 atoms, 24 k-points, further k-points of its own for the field's response): 26 s on 16 vCPUs (AMD EPYC).", "phono3py and FourPhonon, phonon Boltzmann transport with three-phonon scattering and randomly sampled four-phonon processes, after a fit of force constants to given forces (36 atoms, 125 three-phonon q-points): 39 min on 32 vCPUs (Intel Xeon).", "Together these used 32 vCPU-hours."]}}